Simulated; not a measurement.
{"material": "amorphous Si₅₀Hf₂₇Al₂₃ oxynitride with 50% N", "nominal_atomic_percent": {"Al": 9.17, "Hf": 10.77, "N": 30.06, "O": 30.06, "Si": 19.94}, "how_its_cells_were_made": "The learned potential PET-MAD-S 1.6 cooled 6 melts of about 102 atoms (starting temperature 3900 to 4500 K) at 86 to 98 K/ps, with its pressure corrected to DFT's, to 45% of their starting temperature, and then to 300 K in a few ps. VASP, in r²SCAN+rVV10 without spin, then relaxed each glass's atoms and volume at 0 K. Springs kept the hot anions from pairing. So fast a quench leaves more disorder than a real glass has, and the composition may really crystallise or unmix.", "cell": "Number 5 of 6. One cell's values scatter about the glass's.", "atoms_in_the_cell": {"Al": 10, "Hf": 11, "N": 30, "O": 30, "Si": 19}, "structure": {"method": "A learned potential's quench, last relaxed in r²SCAN+rVV10 by our DFT code.", "cubic_cell_side_angstrom": 10.686, "positions_angstrom": {"Al": [[8.34, 4.54, 7.14], [6.69, 1.23, 3.73], [2.43, 10.68, 4.05], [3.35, 7.92, 1.94], [2.38, 4.99, 2.34], [7.85, 10.28, 9.65], [1.14, 8.29, 8.24], [4.39, 2.05, 8.93], [1.89, 5.35, 5.26], [9.76, 8.23, 2.62]], "Hf": [[3.02, 4.25, 10.36], [3.71, 2.57, 3.84], [8.5, 5.73, 1.28], [10.19, 2.36, 6.64], [6.72, 7.84, 6.25], [5.58, 0.76, 0.98], [4.86, 0.63, 6.36], [5.8, 3.89, 1.43], [7.16, 2.82, 9.38], [5.04, 9.31, 3.93], [10.34, 9.61, 5.72]], "N": [[9.29, 9.85, 1.96], [2.24, 8.14, 0.5], [2.62, 4.27, 3.97], [5.41, 2.25, 2.6], [1.38, 1.67, 7.27], [9.37, 4.44, 2.72], [2.94, 9.05, 3.4], [2.89, 7.74, 7.83], [5.75, 7.01, 7.94], [10.13, 1.81, 1.87], [7.94, 7.69, 2.45], [2.17, 1.52, 2.76], [2.01, 6.75, 2.59], [4.85, 9.11, 6.11], [5.95, 7.43, 4.47], [2.51, 7.16, 5.31], [5.19, 7.8, 1.95], [0.02, 5.62, 4.95], [4.14, 0.55, 4.43], [6.63, 6.44, 10.66], [4.56, 8.43, 9.92], [8.36, 9.06, 5.74], [7.81, 3.5, 0.76], [3.67, 10.68, 0.64], [9.39, 0.7, 6.23], [6.68, 0.68, 5.48], [6.48, 10.37, 2.68], [6.94, 9.3, 0.3], [1.52, 5.19, 0.62], [5.16, 2.82, 10.45]], "O": [[3.84, 5.79, 9.47], [3.92, 4.59, 1.52], [9.95, 5.43, 7.68], [0.49, 9.87, 7.6], [8.34, 7.19, 8.71], [7.43, 10.25, 7.94], [10.31, 7.08, 1.41], [3.7, 2.54, 5.98], [1.65, 4.25, 6.63], [7.16, 4.8, 8.45], [8.91, 3.79, 5.6], [8.02, 2.21, 3.3], [8.24, 6.22, 6.17], [2.35, 2.31, 0.1], [10.66, 7.7, 6.72], [0.63, 0.3, 4.25], [0.1, 2.82, 4.4], [2.4, 9.9, 6.18], [2.1, 9.83, 9.16], [5.85, 2.04, 7.95], [3.25, 3.31, 8.45], [6.64, 5.42, 2.57], [9.38, 5.36, 10.24], [3.62, 0.65, 8.09], [0.27, 8.37, 3.96], [9.44, 0.18, 10.17], [0.29, 7.3, 9.4], [8.77, 2.95, 8.0], [1.01, 0.03, 0.88], [7.01, 1.03, 10.26]], "Si": [[3.13, 9.31, 10.35], [10.09, 0.29, 0.96], [2.3, 1.03, 1.05], [4.22, 7.18, 8.73], [1.96, 0.1, 7.72], [1.22, 6.83, 0.94], [6.41, 6.98, 2.95], [7.9, 10.61, 6.39], [5.83, 7.96, 0.3], [8.79, 2.93, 2.08], [6.89, 6.36, 9.0], [1.85, 7.79, 3.91], [9.91, 6.37, 6.22], [0.48, 1.66, 3.25], [2.5, 2.96, 7.05], [9.72, 6.36, 9.07], [9.87, 4.28, 4.31], [3.28, 8.36, 6.32], [7.66, 9.37, 1.87]]}}, "density": {"method": "The volume that VASP's r²SCAN+rVV10 gave after the learned potential's quench.", "known_error": "It was 4% from the measured density (root mean square) in 45 oxide glasses and dense films.", "g_per_cm3": 4.99}, "thermal_conductivity": {"method": "Calculated by the harmonic theory of Allen and Feldman, in r²SCAN+rVV10 without spin, by our plane-wave PAW DFT code. That relaxed the cell's atoms again at its volume, to 0.003 eV/Å, and found its force constants by perturbation theory, at 500 eV and Γ. They were interpolated to 4×4×4 wavevectors, with the long-ranged forces of the Born charges. A mode's diffusivity sums its couplings to the others by the heat flux, and we gave that sum's delta function a Gaussian's standard deviation of 1.5 meV, which is four spacings of the lower half of the modes. The modes have Bose–Einstein statistics, and the structure is frozen at every temperature. Anharmonicity, the long free paths of sound waves, any electrons' heat and a film's interfaces are left out.", "known_error": "It usually reads low, and it failed its check on films. For about 55 bulk oxide glasses at room temperature, it gave a median 0.8 of the measured value, and 0.65 to 1.1 for eight in ten. About a quarter of those were measured as diffusivities, which we multiplied by our own heat capacities. For 19 oxide and nitride films the median was 0.8 too, but that range was 0.5 to 1.6, and it predicted the changes between one laboratory's films no better than assuming none. In–Zn and In–Ga–Zn oxides read 0.45 to 0.75, and no oxide of Hf or Zr could be checked. Other temperatures are nearly unchecked, and the cold values can be much lower still, as Si₃N₄'s was at 100 K.", "at_300_k_w_per_m_k": 0.804, "along_x_y_and_z_at_300_k_w_per_m_k": [0.783, 0.79, 0.839], "by_temperature_w_per_m_k": {"100 K": 0.329, "150 K": 0.492, "200 K": 0.623, "250 K": 0.725, "300 K": 0.804, "400 K": 0.913, "500 K": 0.979, "600 K": 1.02}}, "dielectric_response": {"method": "Perturbation theory in r²SCAN+rVV10 by our DFT code, on a shifted 2×2×2 mesh, with the ions' part from the harmonic modes at Γ. One soft mode can dominate that part in a cell.", "known_error": "These weren't themselves checked against measurements. In 356 oxide cells both constants were a median 2% above those of a method in VASP, whose static constant erred by about 25% against measured oxides. That one was 1.6 to 1.8 times too high for five of nine films with much La or Zr, and only 0.4 to 0.6 of the four highest measured constants, those of Nb₂O₅, SrTa₂O₆, LaLuO₃ and a bismuth borate.", "electronic_dielectric_constant": 3.9, "static_dielectric_constant": 11.6, "mean_born_charges_e": {"Al": 2.76, "Hf": 4.4, "N": -2.52, "O": -2.14, "Si": 3.36}}, "run_times": ["r²SCAN+rVV10 relaxation, perturbation theory with a field and Allen–Feldman sums in our DFT code (100 atoms): 505 s on 16 vCPUs (AMD EPYC)."]}